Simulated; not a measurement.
{"formula": "Sc2Se", "space_group": "P-3m1", "property": "orbital make-up of the electronic states", "method": {"name": "r²SCAN, with Löwdin's projections of the states", "program": "our DFT code", "known_error": "In our tests on 61 crystals, our DFT code and VASP agreed within 0.05 eV on a centre and 1 point on a share nine times in ten, but another choice of orbitals often changes a share by 10 to 60% of itself, and typically moves a centre by 0.1 eV, or by 0.3 for an early metal's d and 0.7 for a metal's p."}, "notes": ["Our DFT code projects the states on free atoms' orbitals, made orthogonal by Löwdin's method, and our own script averages over energy, so counts and shares are approximate.", "A shell's centre is the mean energy of the middle 80% of its filled states, over all its element's atoms, and its marks are the means around their 10% and 90% points. Its count includes its share of the bonds, so a formally empty shell has one too.", "Energies are from the Fermi level, and states are counted down to −17 eV. A shell may have gaps between its marks, so its centre is a mean and needn't be a level. Weight in a distant band can pull a mark far out, and the centre too.", "Densities of states are of both spins, and are converged to about 5%, except beside narrow peaks and in dips. Those at the Fermi level are averaged over about 0.1 eV, so beside a steep edge they take in its tail.", "The rest of the states lies in shells that aren't named, such as most elements' outer s, or in no orbital, as between the atoms. Most metals' empty p shells aren't projected on, so their neighbours' counts and shares take in part of that weight.", "The d shell of Sc is wide enough to take in part of the neighbours' states, so its weight in the filled states and at the Fermi level can be too high.", "These states are calculated without spin–orbit coupling, which would split Se 4p.", "The remaining notes are on the crystal's structure and ground state.", "r²SCAN can give a metal moments that are too large, or that the real one lacks, and can choose the wrong order."], "caution": "The crystal's structure or ground state is in some doubt; see the notes after the results.", "structure": {"cell": {"a": 3.615, "c": 6.012}, "sites": [["Sc", "2d", "1/3", "2/3", 0.2882], ["Se", "1a", 0, 0, 0]], "relaxed_in": "r²SCAN", "starting_structure": "a calculated one from the Alexandria database"}, "values": {"filled_shells": {"Sc 3d": {"electrons_per_atom": 1.9, "centre_eV": -1.89, "lower_mark_eV": -6.2, "upper_mark_eV": -0.4}, "Se 4p": {"electrons_per_atom": 4.7, "centre_eV": -4.89, "lower_mark_eV": -6.2, "upper_mark_eV": -3.2}}, "states_at_the_fermi_level_per_eV_per_atom": 0.74, "mean_states_per_eV_per_atom_in_ranges_from_the_fermi_level": {"−1.5 to 0 eV": 0.64, "−0.3 to 0 eV": 0.36, "0 to 0.3 eV": 1.08, "0 to 1.5 eV": 1.04}, "shares_at_the_fermi_level_percent": {"Sc 3d": 83, "Se 4p": 3, "the rest": 14}, "states_at_the_fermi_level_per_eV_per_atom_of_its_element": {"Sc 3d": 0.92, "Se 4p": 0.066}}, "ground_state": {"method": "r²SCAN", "program": "our DFT code", "energy_above_hull_meV_per_atom": 60, "magnetic_order": "antiferromagnetic"}, "notes_on_the_results": {"notes": ["Within 1.5 eV of the Fermi level the density of states, per eV and atom and averaged over about 0.1 eV, is highest (1.83) at the upper end of that range. Within 1.5 eV of the Fermi level it is lowest (0.26) at −0.25 eV.", "The remaining notes are on the crystal's structure and ground state.", "Another structure of this formula, one built by analogy with a form of Sc₂Te, in space group Pnma, lies 34 meV per atom below the crystal."]}, "run_times": {"this_property": ["Our DFT code, r²SCAN single point with density of states (6 atoms, 363 k-points, 2,646-point k-mesh for the density of states, spin-polarised): 17 s on 16 vCPUs (AMD EPYC)."]}}